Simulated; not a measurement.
{"formula": "SrCo2SbN", "space_group": "Cmcm", "property": "orbital make-up of the electronic states", "method": {"name": "r²SCAN, with Löwdin's projections of the states", "program": "our DFT code", "known_error": "In our tests on 61 crystals, our DFT code and VASP agreed within 0.05 eV on a centre and 1 point on a share nine times in ten, but another choice of orbitals often changes a share by 10 to 60% of itself, and typically moves a centre by 0.1 eV, or by 0.3 for an early metal's d and 0.7 for a metal's p."}, "notes": ["Our DFT code projects the states on free atoms' orbitals, made orthogonal by Löwdin's method, and our own script averages over energy, so counts and shares are approximate.", "A shell's centre is the mean energy of the middle 80% of its filled states, over all its element's atoms, and its marks are the means around their 10% and 90% points. Its count includes its share of the bonds, so a formally empty shell has one too.", "What a shell has below the lowest energy that is counted, as in the 2s bands of N, O and F, is left out, so its count can be short.", "Energies are from the Fermi level, and states are counted down to −12 eV, or −17 for Sb 5s. A shell may have gaps between its marks, so its centre is a mean and needn't be a level. Weight in a distant band can pull a mark far out, and the centre too.", "Densities of states are of both spins, and are converged to about 5%, except beside narrow peaks and in dips. Those at the Fermi level are averaged over about 0.1 eV, so beside a steep edge they take in its tail.", "The rest of the states lies in shells that aren't named, such as most elements' outer s, or in no orbital, as between the atoms. Most metals' empty p shells aren't projected on, so their neighbours' counts and shares take in part of that weight.", "The empty d shell of Sr is projected on for the shares, and not for the counts.", "The d shell of Sr is wide enough to take in part of the neighbours' states, so its weight at the Fermi level can be too high.", "These states are calculated without spin–orbit coupling, which would split Sb 5p.", "The remaining notes are on the crystal's structure and ground state.", "r²SCAN can give a metal moments that are too large, or that the real one lacks, and can choose the wrong order.", "r²SCAN puts the magnetic metals Cr, Fe and Co too low in energy beside many of their compounds, so this crystal's energy above the hull may be too high."], "caution": "The crystal's structure or ground state is in some doubt; see the notes after the results.", "structure": {"cell": {"a": 4.136, "b": 11.757, "c": 6.935}, "sites": [["Sr", "4c", 0, 0.4482, 0.25], ["Co", "8f", 0, 0.1424, 0.0653], ["Sb", "4c", 0, 0.7277, 0.25], ["N", "4a", 0, 0, 0]], "relaxed_in": "r²SCAN", "starting_structure": "a calculated one from the Alexandria database"}, "values": {"filled_shells": {"Co 3d": {"electrons_per_atom": 7.7, "centre_eV": -2.44, "lower_mark_eV": -5.0, "upper_mark_eV": -0.7}, "Sb 5s": {"electrons_per_atom": 1.7, "centre_eV": -10.26, "lower_mark_eV": -11.0, "upper_mark_eV": -6.8}, "Sb 5p": {"electrons_per_atom": 4.1, "centre_eV": -3.63, "lower_mark_eV": -5.5, "upper_mark_eV": -1.1}, "N 2p": {"electrons_per_atom": 4.3, "centre_eV": -4.66, "lower_mark_eV": -6.3, "upper_mark_eV": -1.8}}, "states_at_the_fermi_level_per_eV_per_atom": 0.27, "mean_states_per_eV_per_atom_in_ranges_from_the_fermi_level": {"−1.5 to 0 eV": 0.71, "−0.3 to 0 eV": 0.48, "0 to 0.3 eV": 0.37, "0 to 1.5 eV": 0.66}, "shares_at_the_fermi_level_percent": {"Co 3d": 63, "Sb 5p": 14, "N 2p": 9, "Sr 4d": 7, "Sb 5s": 1, "the rest": 7}, "states_at_the_fermi_level_per_eV_per_atom_of_its_element": {"Sr 4d": 0.092, "Co 3d": 0.42, "Sb 5s": 0.011, "Sb 5p": 0.18, "N 2p": 0.12}}, "ground_state": {"method": "r²SCAN", "program": "our DFT code", "energy_above_hull_meV_per_atom": 66, "magnetic_order": "antiferromagnetic"}, "notes_on_the_results": {"notes": ["Within 1.5 eV of the Fermi level the density of states, per eV and atom and averaged over about 0.1 eV, is highest (1.20) at +0.75 eV. It stays above half of that from +0.43 to +1.08 eV. Within 1.5 eV of the Fermi level it is lowest (0.27) at the Fermi level.", "The remaining notes are on the crystal's structure and ground state.", "In its magnetic order, a distortion strains the crystal by up to 0.4% and shifts atoms by up to 0.03 Å, which is averaged out in the structure that is given."]}, "run_times": {"this_property": ["Our DFT code, r²SCAN single point with density of states, 2 runs (20 atoms, 150 k-points, 990-point k-mesh for the density of states, spin-polarised): 2.3 to 2.6 min each on 16 vCPUs (AMD EPYC).", "Of these, the runs added for the analysis of the shells (methods run: r²SCAN) used 37 vCPU-minutes.", "Of these, the runs added for the analysis of the Fermi level (methods run: r²SCAN) used 41 vCPU-minutes.", "A calculation may also rest on runs that weren't added for it."]}}